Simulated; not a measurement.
{"title": "Selective deposition: a molecule's loss from a full layer of OctPO₃H₂ [octylphosphonic acid] on bare Ru(0001), by heat", "notation": "A star marks what is bound to the surface. Where an atom or a bond is called the face's, it may be the layer's.", "scope": "Only a few sorts of loss were searched, and “the by-product” is whatever leaves the layer. The molecule's going back as it came isn't among them. What a scission leaves on the metal wasn't followed further. No other isomer of what leaves was searched.", "series": [{"series": "Selective deposition: a molecule's loss from a layer of OctPO₃H₂ [octylphosphonic acid] on each surface, by heat", "what_changes": "the surface"}, {"series": "Selective deposition: a molecule's loss from a layer of each inhibitor on bare Ru(0001), by heat", "what_changes": "the inhibitor"}], "method": {"slab": "The slab was cut from the bulk crystal, with 4 atomic layers. The lowest 2 are held at the bulk's places. Its pattern was then repeated in a wider cell. It carries a layer of PC₈H₁₈O₃ from OctPO₃H₂, held by O–Ru bonds (OctPO₃H₂ → PC₈H₁₈O₃* + ½ H₂), with 9 in the cell, or 5.7 per nm². Learned potentials proposed that packing, and it's full by our own criterion. For each sort of loss up to three molecules were tried, from the half that the potential finds better held (or the nearest pairs, for a disulfide), and the easiest is given. A weaker one may go sooner, and the last ones later. For this record DFT relaxed all but the 50 held atoms of the slab's 370 (Ru₁₀₀P₉C₇₂H₁₆₂O₂₇), in a periodic cell of 13.49 by 13.49 Å at 120° (1.57 nm²) that is 37.5 Å high.", "dft": "Plane-wave PAW DFT, with a cutoff of 540 eV (around which the plane waves fade out), a 2×2 mesh of k-points shifted from Γ by 0.5 and 0.5 of a step, Gaussian smearing of 0.2 eV and a dipole correction. Structures were converged on r²SCAN+rVV10's own forces, to 0.03 eV/Å unless a doubt says otherwise, by our optimiser, in which a learned potential only chooses the next point. Each energy is then a single point with a search for lower electronic states, magnetic ones included. The values in optB88-vdW, rev-vdW-DF2 and RPBE are such single points on r²SCAN+rVV10's structures, and not those methods' own minima or saddles. RPBE has no dispersion term, so can put a state that dispersion binds, as it does a large adsorbed molecule, far too high.", "search_for_reactions": "The sorts of reaction were chosen by rule, from the molecule's groups and the face's sites. Each was searched with the potential PET-MAD (PET-MAD-S 1.6, learned from r²SCAN without spin), with D3(BJ) added, from many conformers at a few sites of each kind, by climbing from half-made bonds and by driving them. DFT followed the likeliest paths of the likeliest sorts, going by their tops and by how firmly their products are held. A product is its own path's, and a lower one may lie at another site. A saddle has a negative curvature in DFT, and was followed down on both sides. No barrier was searched for between the layer and a path's own start. A lower path, or another reaction altogether, may exist.", "warnings": "The optimiser's points go through the program's interface for dynamics, which can warn of a trajectory's energy whenever the search jumps to an unrelated structure. A real change of electronic state at a given structure shows against its single point, and is then listed as a doubt.", "states": "All of these are r²SCAN+rVV10's, unless a key names another method. An atom's number is its place in the cell, and a bonded neighbour is any atom within about 1.3 times the sum of the covalent radii, which at a saddle can be a mere contact. Energies count from the surface before the step, with any arriving gas far away. An imaginary wavenumber is from DFT's curvature along a direction that the optimiser's model gave, so its size is a lower limit. The dipole is the whole cell's, and is positive where its positive end is on top. Lists of vibrations hold the other atoms still, and so can give a smaller imaginary one. Positions are those of the molecule and the atoms that hold it, with the vacuum along +z."}, "known_errors": ["This method's transition states missed our check against measurements: r²SCAN+rVV10 put 18 of 19, mostly of small molecules on silicon and metals, lower against the gas than experiments do, and was off by 0.38 eV on average (76% of their mean size, or 3.7 decades in a rate at 250 °C), and rev-vdW-DF2 by 0.30 eV (59%). A second check judged r²SCAN+rVV10's mean errors by pass marks that we fixed beforehand. Its measurements are mostly of small molecules, and its desorptions mostly of weakly bound ones, near 200 K. The 55 free-energy barriers to desorption from metals were 22% off, mostly too high, which passes, but is no better than guessing one value for all (rev-vdW-DF2 was 30% off, mostly too low, and misses). Without Au and Ag r²SCAN+rVV10's error is 32%, which would miss. The 31 on bare oxides and graphite were 18% off, which passes (rev-vdW-DF2 was 29% off, and misses). The 20 prefactors of desorption were 1.5 decades off, mostly too high, which only just passes, but is no better than guessing one value for all. The 16 free-energy barriers to a first reaction on metals were 26% off, mostly too low, which misses (rev-vdW-DF2 was 26% off, mostly too low, and misses). The 14 free-energy barriers to a layer's decomposition on metals were 51% off, mostly too high, which misses, and is no better than guessing one value for all (rev-vdW-DF2 was 50% off, and misses). The worst was four times too high, in a perfect layer that left its fragments no free site, and 3 more layers gave no value. The 10 chances that a precursor reacts at a collision were 4.2 decades off, too high in 8, which misses, and is no better than guessing one value for all (rev-vdW-DF2 was 4.0 decades off, too high in 8, and misses). About half of those references are our estimates from the dose that saturates a face, whereas the calculation is for its best site. The 12 chances that H₂ or CH₄ reacts at a collision with a metal were 1.6 decades off, too high in 12, which passes (rev-vdW-DF2 was 1.0 decades off, too high in 10, and passes). The 43 full layers' densities were 27% off, which misses. On metals the outcome was right for 42 of 43 molecules that react on heating, and 18 of 27 that leave whole, which misses. Another 5 of its slowest cases hadn't ended. No rate was checked for a precursor of Mo, Ru or Hf, on a native oxide, or for any precursor on a layer.", "Outside the rates, energies are electronic ones, extrapolated to no smearing, with no zero-point, thermal or entropy terms and no spin–orbit coupling. They hold for this slab and coverage, and the slab's size wasn't varied for this case.", "The layer is one small, perfect patch, and its neighbours' rearranging adds noise to every energy. A molecule beside a gap, a step or an earlier loss may go much sooner. One that has made further bonds to the face or to its neighbours, which this layer leaves out, may go much later.", "These are calculated steps on ideal slabs, and no forecast of whether or where a film grows, even where the methods agree. A rule that we built on such steps called 22 of 50 published cases of selective deposition rightly (44%), where always saying “no selectivity” gets 25."], "doubts": ["An acid's layer on a metal may also decompose by C–H scission, which wasn't searched, and so may go far sooner than this.", "Some of these results are doubtful; see the notes after them."], "reactions": [{"sort": "P–O scission, with which other bonds in the layer change too", "equation": "3 PC₈H₁₈O₃* → P₂C₁₆H₃₅O₅* + PC₈H₁₇O₃* + H₂O*", "reacting_bonds": {"where_the_path's_search_began": "with the P brought to a Ru atom bonded to one O and nine Ru, for the second molecule that was tried", "bonds_to_break": ["P229–O231"], "pairs_that_the_search_drew_together": ["P229–Ru88"]}, "outcome": "One saddle was found on the path.", "doubts": ["Some of these results are doubtful; see the notes after them."], "reference": "Its energies count from another form of the surface, 0.13 eV below the prepared one in r²SCAN+rVV10.", "values": [{"quantity": "energy of the highest saddle, from the surface before it", "eV": {"r²SCAN+rVV10": 1.51, "optB88-vdW": 1.28, "rev-vdW-DF2": 1.28, "RPBE": 1.29}, "agreement": "The slab's 3 methods with dispersion agree on the sign, and span 0.23 eV, or 15% of r²SCAN+rVV10's value. RPBE, without dispersion, has the same sign as r²SCAN+rVV10."}, {"quantity": "reaction energy with all the products on the surface, from the surface before it", "eV": {"r²SCAN+rVV10": 0.81, "optB88-vdW": 0.69, "rev-vdW-DF2": 0.71, "RPBE": 0.69}, "agreement": "The slab's 3 methods with dispersion agree on the sign, and span 0.12 eV, or 15% of r²SCAN+rVV10's value. RPBE, without dispersion, has the same sign as r²SCAN+rVV10."}], "notes": ["The search met a form of the surface 0.13 eV below the one that it began from, and energies count from the lower. A state that doesn't share that form may be too high by about as much."], "states": [{"state": "the path's start", "is": "a minimum", "energy_eV": 0.22, "lengths_Å": {"P229–O231": 1.61, "P229–Ru88": 3.21}, "other_bonds_since_the_reactants": "O231–H250 formed, and H250–O351 parted"}, {"state": "the saddle", "is": "a saddle", "energy_eV": 1.51, "lengths_Å": {"P229–O231": 2.21, "P229–Ru88": 3.54}, "imaginary_wavenumber_per_cm": 252, "bonded_neighbours_Å": {"Ru88": "O231 2.26, 9 Ru at 2.55 to 2.74", "P229": "O230 1.48, O232 1.49, O231 2.21, C228 1.80", "O231": "H250 0.99, H340 1.03, P229 2.21, Ru88 2.26"}, "bader_charges_e": {"Ru88": 0.14, "P229": 3.32, "O231": -1.23}, "work_function_eV": 2.81, "dipole_e_Å": 1.95, "other_bonds_since_the_reactants": "O231–H250, O231–H340 and O352–H370 formed, and H250–O351, O292–H370 and O322–H340 parted"}, {"state": "the path's end", "is": "a minimum", "energy_eV": 0.81, "lengths_Å": {"P229–O231": 2.9, "P229–Ru88": 3.93}, "bonded_neighbours_Å": {"Ru88": "O231 2.12, 9 Ru at 2.55 to 2.73", "P229": "O230 1.50, O232 1.50, O201 1.68, C228 1.80", "O231": "H250 0.98, H340 0.99, Ru88 2.12"}, "bader_charges_e": {"Ru88": 0.22, "P229": 3.58, "O231": -1.2}, "work_function_eV": 2.85, "dipole_e_Å": 1.92, "other_bonds_since_the_reactants": "O201–P229, O231–H250, O231–H340 and O352–H370 formed, and H250–O351, O292–H370 and O322–H340 parted"}], "vibrations_at_its_top": {"method": "r²SCAN+rVV10, harmonic, with imaginary wavenumbers written as negative", "moving_atoms": "H4O6P", "zero_point_energy_less_the_reactants_eV": -0.04, "wavenumbers_per_cm": [3306, 2965, 2612, 1759, 1609, 1390, 1128, 1078, 1058, 1028, 985, 983, 904, 841, 838, 821, 758, 666, 624, 442, 428, 412, 396, 374, 361, 350, 345, 334, 322, 309, 264, 237, -224]}, "positions_Å": {"the saddle": "Ru88 4.06 5.44 12.29; C228 3.46 3.12 16.73; P229 3.93 3.16 15.00; O230 2.65 3.09 14.25; O231 4.06 5.31 14.55; O232 5.34 3.19 14.55; H250 4.95 5.52 14.93; H340 3.47 6.14 14.71", "the path's end": "Ru88 4.06 5.44 12.28; O201 4.17 0.97 14.76; C228 3.52 2.76 16.75; P229 3.97 2.62 15.01; O230 2.71 3.00 14.30; O231 4.08 5.45 14.40; O232 5.29 3.17 14.56; H250 4.99 5.42 14.75; H340 3.68 6.32 14.63"}, "notes_on_the_results": {"doubts": ["As the surface before the step was relaxed, H130–O170 parted, so it may differ from its description.", "By the path's start, H250–O351 parted too. The energies include that.", "By the path's end, O201–P229 formed, and O292–H370 and O322–H340 parted too. The energies include that."]}}], "other_sorts_that_were_searched": [{"sort": "P–C scission", "equation": "C₈H₁₈O₃P* → C₈H₁₇* + HO₃P*", "outcome": "The potential ranked it behind those above, so DFT didn't follow it."}], "rates": {"about": "Rates are by transition-state theory, from each named method's energies on r²SCAN+rVV10's structures, with a value for each temperature. The spread is the range of the methods' logarithms. rev-vdW-DF2 and optB88-vdW are close kin, so their agreement shows little. Gases are ideal, with their translation, rigid rotation, symmetry number and spin. Calculated vibrations are r²SCAN+rVV10's harmonic ones, of the whole molecule and of the surface's light atoms that it engages. A small imaginary one counts as real, and any under 50 cm⁻¹ is raised to that. Estimated vibrations come from a rule of ours, which turns a gas's rigid motions into soft vibrations and is fitted to calculated ones, so their prefactors are only typical ones. On 919 calculated states, most of them outside that fit, it misses the free energy's thermal part by 12% on average (about 13-fold in a rate at 280 °C), and by far more with bulky ligands, so it's shifted to match a like calculated state where there is one. “At once” marks a constant over kT/h, about 10¹³ s⁻¹, where this theory fails and no spread is given. A reaction's rate is how fast an unreacted site is converted for good, if that were its only reaction. A product can fall back until its by-product leaves, or until a further step uses it up, which is assumed to take a second. Only the time that a site spends unreacted is counted, so a rate can exceed that step's. Tunnelling, other conformers and a weakly bound molecule's free gliding are left out, so the spread isn't the whole error. These are single steps on an ideal face, and not rates of growth.", "celsius": [150, 250, 350, 450], "reactions": [{"equation": "3 PC₈H₁₈O₃* → P₂C₁₆H₃₅O₅* + PC₈H₁₇O₃* + H₂O*", "note": "By r²SCAN+rVV10 at 150 °C its product mostly falls back, so its rate rests on the assumed further step, and would be higher if that is quicker, as when its parts move apart on the metal or one of them desorbs.", "vibrations": "calculated and estimated", "over_its_transition_state": {"log10_prefactor_per_second_at_250_C": 13.4, "arrhenius_activation_energy_eV_at_250_C": {"r²SCAN+rVV10": 1.5, "rev-vdW-DF2": 1.28, "optB88-vdW": 1.27}, "log10_rate_constant_per_second": {"r²SCAN+rVV10": [-4.5, -1.1, 1.3, 2.9], "rev-vdW-DF2": [-1.8, 1.1, 3.1, 4.5], "optB88-vdW": [-1.7, 1.2, 3.1, 4.6], "spread": [2.8, 2.3, 1.8, 1.7]}}, "log10_reverse_rate_constant_per_second": {"r²SCAN+rVV10": [4.7, 6.4, 7.5, 8.4], "rev-vdW-DF2": [6.1, 7.5, 8.5, 9.2], "optB88-vdW": [6.0, 7.4, 8.4, 9.1], "spread": [1.4, 1.1, 1.0, 0.8]}, "log10_rate_of_first_reaching_its_product_per_site_per_second": {"r²SCAN+rVV10": [-4.5, -1.1, 1.3, 2.9], "rev-vdW-DF2": [-1.8, 1.1, 3.1, 4.5], "optB88-vdW": [-1.7, 1.2, 3.1, 4.6], "spread": [2.8, 2.3, 1.8, 1.7]}, "log10_rate_per_site_per_second": {"r²SCAN+rVV10": [-9.2, -7.4, -6.2, -5.4], "rev-vdW-DF2": [-7.9, -6.4, -5.4, -4.7], "optB88-vdW": [-7.7, -6.2, -5.3, -4.6], "spread": [1.5, 1.2, 0.9, 0.8]}}]}, "notes_on_the_results": {"doubts": ["In 3 PC₈H₁₈O₃* → P₂C₁₆H₃₅O₅* + PC₈H₁₇O₃* + H₂O* nothing was followed to the gas. Its products lie where the path ended, which may be far above their lowest places. So the molecule may decompose nearly as fast as it crosses that top."]}, "run_times": ["r²SCAN+rVV10 relaxation, with the learned potential PET-MAD choosing the steps, 2 runs (370 atoms): 225 to 588 s each on 32 vCPUs (AMD EPYC).", "r²SCAN+rVV10 single point, with a search for lower electronic states, 5 runs (370 atoms): 1,709 to 4,256 s each on 32 vCPUs (AMD EPYC, Intel Xeon).", "search for the step's paths with the learned potential PET-MAD and D3(BJ), 2 runs (370 atoms): 17,137 to 17,612 s each on 32 vCPUs (AMD EPYC, Intel Xeon).", "r²SCAN+rVV10 search for saddles and their ends in the DFT code, with the learned potential PET-MAD choosing the steps (370 atoms): 3,608 s on 32 vCPUs (AMD EPYC).", "rev-vdW-DF2 single point, with a search for lower electronic states (370 atoms): 859 s on 32 vCPUs (AMD EPYC).", "optB88-vdW single point, with a search for lower electronic states (370 atoms): 821 s on 32 vCPUs (AMD EPYC).", "RPBE single point, with a search for lower electronic states (370 atoms): 813 s on 32 vCPUs (AMD EPYC).", "rev-vdW-DF2 single points on 2 structures in the DFT code, with a search for lower electronic states (370 atoms): 1,607 s on 32 vCPUs (AMD EPYC).", "optB88-vdW single points on 2 structures in the DFT code, with a search for lower electronic states (370 atoms): 2,648 s on 32 vCPUs (Intel Xeon).", "RPBE single points on 2 structures in the DFT code, with a search for lower electronic states (370 atoms): 2,035 s on 32 vCPUs (Intel Xeon).", "r²SCAN+rVV10 force constants by finite differences in the DFT code, 4 runs (370 atoms): 2,795 to 7,067 s each on 32 vCPUs (AMD EPYC, Intel Xeon)."]}